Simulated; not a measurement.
{"formula": "Nb3Sb(PO4)6", "space_group": "R3", "property": "piezoelectric response", "method": {"name": "r²SCAN, from the Berry phases and stresses of strained cells, the Born charges and the vibrations at Γ, at 0 K", "program": "dft", "known_error": "In our tests of r²SCAN on three crystals like wurtzite, d₃₃ was 2 to 20% from the measured one, and a soft crystal's coefficients, or those whose electrons' and atoms' parts largely cancel, can be much further off."}, "notes": ["The coefficients are the independent ones of one domain, in Voigt's notation, with x along a and y in the plane of a and b. e is for a held strain, and d for a free crystal. Both change sign in the inverted crystal.", "The values leave out spin–orbit coupling.", "The remaining notes are on the crystal's structure and ground state.", "The gap in r²SCAN is typically 20 to 30% too narrow, by our tests."], "caution": "Some of these results are doubtful; see the notes after them.", "structure": {"cell": {"a": 8.743, "c": 22.339}, "sites": [["Nb", "3a", 0, 0, 0], ["Nb", "3a", 0, 0, 0.2188], ["Nb", "3a", 0, 0, 0.4984], ["Sb", "3a", 0, 0, 0.7199], ["P", "9b", 0.0005, 0.2842, 0.608], ["P", "9b", 0.024, 0.7451, 0.1081], ["O", "9b", 0.0195, 0.1949, 0.5511], ["O", "9b", 0.0456, 0.851, 0.1655], ["O", "9b", 0.0772, 0.8702, 0.0534], ["O", "9b", 0.0866, 0.8262, 0.7698], ["O", "9b", 0.149, 0.4656, 0.9306], ["O", "9b", 0.1746, 0.4441, 0.3268], ["O", "9b", 0.1642, 0.6868, 0.1142], ["O", "9b", 0.1824, 0.4525, 0.6195]], "relaxed_in": "r²SCAN", "starting_structure": "a calculated one from the Alexandria database"}, "values": {"largest_longitudinal_e_C_per_m2": 0.53, "largest_longitudinal_d_pC_per_N": 9.0, "largest_shear_d_pC_per_N": 18.3, "size_of_hydrostatic_d_pC_per_N": 1.7, "largest_longitudinal_g_mV_m_per_N": 67.4, "largest_thickness_coupling_k2_percent": 1.9, "largest_shear_thickness_coupling_k2_percent": null, "largest_clamped_film_e31f_C_per_m2": 0.62, "largest_harvesting_figure_GPa": 3.0, "e_C_per_m2": {"e11": 0.19, "e14": 0.03, "e15": -0.13, "e22": -0.42, "e31": -0.19, "e33": 0.0}, "d_pC_per_N": {"d11": 4.0, "d14": 2.5, "d15": 3.2, "d22": -8.0, "d31": -2.0, "d33": 2.4}, "elastic_constants_GPa": {"C11": 97.1, "C12": 39.0, "C13": 37.6, "C33": 66.2, "C44": 43.2, "C14": -15.4, "C15": -3.0}}, "ground_state": {"method": "r²SCAN", "program": "dft", "energy_above_hull_meV_per_atom": 0, "magnetic_order": "none"}, "notes_on_the_results": {"notes": ["The longitudinal e is largest in size along (x, y, z) = (0.13, 0.95, 0.27), at −0.53 C/m². Of that, −0.04 comes from the electrons with the atoms held, and −0.49 from the atoms' shifts, to which the vibration at 87 cm⁻¹ (75% O and 11% P, by kinetic energy) gives −0.36.", "A plate's most nearly longitudinal thickness vibration has a coupling k² of up to 1.9%, with the plate's normal along (x, y, z) = (0.15, 0.98, 0.12). Along it, the static permittivity with the cell held is 14.1, and the stiffness against stretching is 105 GPa. A shear thickness vibration's k² is too unsure to count as a result, since a small error in the forces would change it by more than a quarter.", "In a film that its substrate holds in the plane, the transverse coefficient e₃₁,f, which is the charge on its faces for a stretch in the plane, is up to 0.62 C/m² in size, with the film's normal along (x, y, z) = (0.13, 0.99, 0.00). With that normal, e₃₁,f is +0.62 C/m² for a stretch along (x, y, z) = (0.98, −0.13, −0.12), against +0.16 for one across that. Of the +0.62, +0.10 comes from the electrons with the atoms held, and +0.52 from the atoms' shifts, to which the vibration at 222 cm⁻¹ (66% O and 22% Nb, by kinetic energy) gives +0.45. The harvesting figure e₃₁,f²/ε is up to 3.0 GPa, with the normal along (x, y, z) = (0.13, 0.99, 0.00), where the film's relative permittivity is 14.4.", "In size, the largest longitudinal d is 9.0 pC/N, along (x, y, z) = (0.15, 0.99, −0.04). The largest voltage coefficient g of a plate with electrodes on its faces, which is d over the free crystal's permittivity, both along its normal, is 67.4 mV m/N, along (x, y, z) = (0.15, 0.99, −0.05). The largest shear coefficient of any cut is 18.3 pC/N in size, with the field along (x, y, z) = (−0.36, 0.93, 0.07), and the shear in a plane that contains the field. The hydrostatic coefficient, which is the polarisation that an equal pressure on all sides gives, is 1.7 pC/N in size. For a field along the polar axis, in whichever sense gives the larger result, the least of the three principal strain coefficients is −2.0 pC/N.", "Those oversensitive figures came out as follows: the shear k² 3.9%."]}, "run_times": {"this_property": ["r²SCAN DFPT Γ-point phonons, permittivity and Born charges with their ground state (34 atoms, 3×3×3 k-mesh, further k-points of its own for the field's response): 97 s on 16 vCPUs (AMD EPYC).", "r²SCAN single point with Berry-phase polarisation, 5 runs (34 atoms, 4×4×4 k-mesh): 15 to 26 s each on 16 vCPUs, summing to 1.7 min.", "Together these used 53 vCPU-minutes."]}}